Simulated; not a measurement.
{"title": "CH₃(g) + H* → CH₄(g), at a surface C atom on H-covered diamond(001)-2×1", "sort": "abstraction by a radical", "process": "epitaxy on diamond from the vapour, or its doping, pretreatment or contamination", "equation": "CH₃(g) + H* → CH₄(g)", "surface": "H-covered diamond(001)-2×1: rows of dimers, eight to a cell. Each dangling bond bears H. The site is a surface C atom. In the equation, * marks a group on the surface.", "molecules": ["the methyl radical"], "series": [{"series": "abstraction by a radical, as the crystal changes (reaction: CH₃(g) + H* → CH₄(g); face: (001)-2×1; cover of the other sites: H)", "what_changes": "the crystal", "here": "diamond, at a surface C atom"}, {"series": "abstraction by a radical, as the reaction changes (crystal: diamond; face: (001)-2×1; cover of the other sites: H; at a surface C atom)", "what_changes": "the reaction", "here": "CH₃(g) + H* → CH₄(g)"}, {"series": "abstraction by a radical, as the face changes (reaction: CH₃(g) + H* → CH₄(g); crystal: diamond; cover of the other sites: H; at a surface C atom)", "what_changes": "the face", "here": "(001)-2×1"}], "method": {"slab": "The slab has 7 atomic layers, and was built at the bulk's r²SCAN+rVV10 lattice constants. Its lowest two layers are held, as is the underside's ending of H on dimers. The top's reconstruction and cover were chosen, and weren't tested against others. For this record DFT relaxed all but the 48 held atoms of the slab's 144 (C₁₁₂H₃₂), in a periodic cell of 10.06 by 10.06 Å at 90° (1.01 nm²) that is 22.5 Å high.", "dft": "Plane-wave PAW DFT in our DFT code, with a cutoff of 510 eV (around which the plane waves fade out), a 2×2 mesh of k-points shifted from Γ by 0.5 and 0.5 of a step, Gaussian smearing of 0.02 eV and a dipole correction. Each gas is one molecule in a box, at the same cutoff. Structures were converged on r²SCAN+rVV10's own forces, to 0.03 eV/Å unless a doubt says otherwise, by our optimiser, in which a learned potential only chooses the next point. Each energy is then a single point with a search for lower electronic states, magnetic ones included. The values in HSE06-D3(BJ), rev-vdW-DF2, RPBE and ωB97M-V are such single points on r²SCAN+rVV10's structures, and not those methods' own minima or saddles. RPBE has no dispersion term, so can put a state that dispersion binds, as it does a large adsorbed molecule, far too high.", "search": "Paths were searched with the potential PET-MAD (PET-MAD-S 1.6, learned from r²SCAN without spin), with D3(BJ) added. From 1 choice of reacting atoms it relaxed 80 poses with the bonds half made, tried to climb from 10 of them to saddles, and drove the bonds from 10 other starts, and found 10 paths, repeats included. One of the lowest paths was then tried in DFT. Each saddle has a negative curvature in DFT, and was followed down on both sides. A lower path, or another reaction altogether, may exist. Any barrier between the gas and the path's start wasn't searched for in DFT.", "clusters": "A value “on a cluster” is the slab's in ωB97M-V, plus the named method's less ωB97M-V's on C5H13, which is cut from each structure around the reacting atoms, with H on its 8 cut bonds. A gas is its own cluster. Those runs are our DFT code's, all-electron and scalar-relativistic, with the functionals in x2c-TZVPPall with added diffuse functions, and with no counterpoise correction. CCSD(T) is on restricted Hartree–Fock orbitals, with a frozen core and frozen natural orbitals, in x2c-TZVPPall, and MP2 adds the step to x2c-QZVPPall with diffuse functions, without extrapolating. Whatever the cluster leaves out, such as most of a molecule's binding by dispersion, stays the hybrid's. As a test of the cut, the change from r²SCAN+rVV10 to ωB97M-V in the barrier differs by 0.01 eV between cluster and slab, or 2% of that value.", "zero_point_terms": "They are harmonic, from the vibrations of 10 atoms at and around the reacting bonds, with all the others held. Each is for r²SCAN+rVV10's own states, and needn't suit a method whose value is between others.", "warnings": "The optimiser's points go through the program's interface for dynamics, which can warn of a trajectory's energy whenever the search jumps to an unrelated structure. A real change of electronic state at a given structure shows against its single point, and is then listed as a doubt."}, "known_errors": ["This sort of step missed our check against measurements. Against 3 measured activation energies for an H atom to take hydrogen from silicon or diamond, with zero-point terms added and the lowest of our mechanisms for each, r²SCAN+rVV10 was off by 0.15 eV on average (131% of their mean size), and too low in each. Most of that error is diamond's, as silicon has almost no barrier.", "In 94 random steps of this kind, a second search with two to four times the tries found a path more than 0.1 eV lower, or one with no barrier, in 6, where barriers averaged 1.0 eV. Six slower ones hadn't ended, and neither search can find a mechanism that wasn't among its routes.", "On our structures, mostly of non-metals, VASP's single points repeated 133 of r²SCAN+rVV10's barriers to 0.008 eV on average (1% of their mean size), and 159 reaction energies to 0.012 eV (1%). A finer k-mesh moved such values by under 0.01 eV on average (under 1%), and by 0.17 eV at most.", "Energies are electronic ones, extrapolated to no smearing, with no zero-point, thermal or entropy terms and no spin–orbit coupling. They hold for this slab and coverage, and the slab's size wasn't varied for this case."], "reacting_bonds": {"site_and_mechanism": "the radical bonds to the H atom", "bonds_to_form": ["C145–H143"], "bonds_to_break": ["C6–H143"]}, "outcome": "One saddle was found on the path.", "values": [{"quantity": "barrier", "definition": "The energy of the saddle less that of intermediate 1.", "eV": {"r²SCAN+rVV10": 0.43, "CCSD(T) on a cluster": 0.62, "HSE06-D3(BJ)": 0.45, "rev-vdW-DF2": 0.31, "RPBE": 0.49, "ωB97M-V": 0.6}, "agreement": "The slab's 4 methods with dispersion span 0.29 eV, or 67% of r²SCAN+rVV10's value.", "zero_point_term_to_add_eV": {"r²SCAN+rVV10": -0.08}}, {"quantity": "saddle's energy from the gas", "definition": "The energy of the saddle less that of the reactants apart. It's negative where the saddle lies below the gas's level.", "eV": {"r²SCAN+rVV10": 0.31, "CCSD(T) on a cluster": 0.49, "HSE06-D3(BJ)": 0.33, "rev-vdW-DF2": 0.19, "RPBE": 0.54, "ωB97M-V": 0.47}, "agreement": "The slab's 4 methods with dispersion agree on the sign, and span 0.28 eV, or 90% of r²SCAN+rVV10's value. RPBE, without dispersion, has the same sign as r²SCAN+rVV10.", "zero_point_term_to_add_eV": {"r²SCAN+rVV10": -0.04}}, {"quantity": "reverse barrier", "definition": "The energy of the saddle less that of the path's end.", "eV": {"r²SCAN+rVV10": 0.56, "CCSD(T) on a cluster": 0.66, "HSE06-D3(BJ)": 0.59, "rev-vdW-DF2": 0.47, "RPBE": 0.71, "ωB97M-V": 0.67}, "agreement": "The slab's 4 methods with dispersion span 0.20 eV, or 36% of r²SCAN+rVV10's value.", "zero_point_term_to_add_eV": {"r²SCAN+rVV10": -0.14}}, {"quantity": "largest rise", "definition": "Each method's own largest rise from one state to a later one, between the reactants and the products, among the states that it calculated. In r²SCAN+rVV10 it's from intermediate 1 to the saddle.", "eV": {"r²SCAN+rVV10": 0.43, "CCSD(T) on a cluster": 0.62, "HSE06-D3(BJ)": 0.45, "rev-vdW-DF2": 0.31, "RPBE": 0.54, "ωB97M-V": 0.6}, "agreement": "The slab's 4 methods with dispersion span 0.29 eV, or 67% of r²SCAN+rVV10's value.", "zero_point_term_to_add_eV": {"r²SCAN+rVV10": -0.08}}, {"quantity": "adsorption energy", "definition": "The energy of intermediate 1 less that of the reactants apart. It's negative where the gas binds, before it reacts. Only places near the reacting sites were searched.", "eV": {"r²SCAN+rVV10": -0.12, "CCSD(T) on a cluster": -0.13, "HSE06-D3(BJ)": -0.13, "rev-vdW-DF2": -0.12, "RPBE": 0.05, "ωB97M-V": -0.13}, "agreement": "The slab's 4 methods with dispersion agree on the sign, and span 0.01 eV, or 8% of r²SCAN+rVV10's value. RPBE, without dispersion, has the opposite sign to r²SCAN+rVV10.", "zero_point_term_to_add_eV": {"r²SCAN+rVV10": 0.04}}, {"quantity": "reaction energy", "definition": "The energy of the products apart less that of the reactants apart. It's negative where the step releases energy. The surface after was relaxed from this path's end, and may not be in its lowest form.", "eV": {"r²SCAN+rVV10": -0.11, "CCSD(T) on a cluster": -0.01, "HSE06-D3(BJ)": -0.11, "rev-vdW-DF2": -0.14, "RPBE": -0.22, "ωB97M-V": -0.04}, "agreement": "The slab's 4 methods with dispersion agree on the sign, and span 0.10 eV, or 91% of r²SCAN+rVV10's value. RPBE, without dispersion, has the same sign as r²SCAN+rVV10.", "zero_point_term_to_add_eV": {"r²SCAN+rVV10": 0.06}}, {"quantity": "reaction energy before anything leaves", "definition": "The energy of the path's end less that of the reactants apart.", "eV": {"r²SCAN+rVV10": -0.24, "CCSD(T) on a cluster": -0.17, "HSE06-D3(BJ)": -0.26, "rev-vdW-DF2": -0.28, "RPBE": -0.17, "ωB97M-V": -0.2}, "agreement": "The slab's 4 methods with dispersion agree on the sign, and span 0.08 eV, or 33% of r²SCAN+rVV10's value. RPBE, without dispersion, has the same sign as r²SCAN+rVV10.", "zero_point_term_to_add_eV": {"r²SCAN+rVV10": 0.1}}, {"quantity": "desorption energy of what leaves", "definition": "The energy of the products apart less that of the path's end. It includes the surface's relaxation afterwards, and no barrier to it was searched for.", "eV": {"r²SCAN+rVV10": 0.14, "CCSD(T) on a cluster": 0.16, "HSE06-D3(BJ)": 0.15, "rev-vdW-DF2": 0.14, "RPBE": -0.05, "ωB97M-V": 0.16}, "agreement": "The slab's 4 methods with dispersion agree on the sign, and span 0.02 eV, or 14% of r²SCAN+rVV10's value. RPBE, without dispersion, has the opposite sign to r²SCAN+rVV10.", "zero_point_term_to_add_eV": {"r²SCAN+rVV10": -0.03}}], "rate_constants": {"about": "log₁₀ of rates in s⁻¹ over one saddle at one site, by harmonic transition-state theory. Each takes its method's energies, and r²SCAN+rVV10's quantum vibrations of the atoms that the zero-point terms cover, with those under 50 cm⁻¹ raised to that. The spread is that of the methods with dispersion. It isn't the whole error, since tunnelling, other paths, anharmonic motion and the other atoms' entropy are left out. None is given where a barrier is too low for the theory, or from a molecule that the method binds by under 3kT. They haven't been checked against measurements, and aren't rates of growth or etching.", "tables": [{"of": "From the gas over the saddle. It's for a free site and an ideal gas at 1 Torr, and holds while adsorbed molecules mostly desorb again. None is given where they would mostly fill the site.", "rates": [{"celsius": 700, "log10_per_second": {"r²SCAN+rVV10": 2.1, "CCSD(T) on a cluster": 1.2, "HSE06-D3(BJ)": 2.1, "rev-vdW-DF2": 2.7, "RPBE": 0.9, "ωB97M-V": 1.3}, "spread_in_decades": 1.5}, {"celsius": 900, "log10_per_second": {"r²SCAN+rVV10": 2.5, "CCSD(T) on a cluster": 1.7, "HSE06-D3(BJ)": 2.4, "rev-vdW-DF2": 3.0, "RPBE": 1.5, "ωB97M-V": 1.8}, "spread_in_decades": 1.3}, {"celsius": 1100, "log10_per_second": {"r²SCAN+rVV10": 2.8, "CCSD(T) on a cluster": 2.1, "HSE06-D3(BJ)": 2.7, "rev-vdW-DF2": 3.2, "RPBE": 1.9, "ωB97M-V": 2.2}, "spread_in_decades": 1.1}]}]}, "notes": ["Where two minima follow each other on the path, the saddle between them wasn't located. They can differ in conformation or in bonding.", "In the potential, 10 of the 10 paths that were found reached the product with no saddle."], "states": {"about": "All of these are r²SCAN+rVV10's, unless a key names another method. An atom's number is its place in the cell, and a bonded neighbour is any atom within about 1.3 times the sum of the covalent radii, which at a saddle can be a mere contact. Energies count from the surface before the step, with any arriving gas far away. An imaginary wavenumber is from DFT's curvature along a direction that the optimiser's model gave, so its size is a lower limit. Stiff vibrations are the harmonic ones above 1300 cm⁻¹, of the atoms around the reacting bonds alone. Atoms' moments are Hirshfeld's. A slab's gap and edges are those of the whole thin slab at its k-points, surface states and underside included, so they aren't the material's own. Those points omit Γ, so they can overstate even the slab's gap, and serve only to compare states. Where a molecule has no bound empty level, its LUMO is a state of its box. The dipole is the whole cell's, and is positive where its positive end is on top.", "in_order": [{"state": "the surface before the step", "is": "a minimum", "lengths_Å": {"C6–H143": 1.09}, "stiff_vibrations_per_cm": [3022, 3035], "bonded_neighbours_Å": {"C6": "H143 1.09, C22 1.54, C26 1.54, C7 1.63", "H143": "C6 1.09"}, "bader_charges_e": {"C6": 0.01, "H143": -0.03}, "gap_eV": {"r²SCAN+rVV10": 4.43, "HSE06-D3(BJ)": 4.77}, "band_edges_from_the_vacuum_eV": {"r²SCAN+rVV10": {"highest_filled": -4.69, "lowest_empty": -0.27}, "HSE06-D3(BJ)": {"highest_filled": -5.15, "lowest_empty": -0.38}}, "dipole_e_Å": 0.1}, {"state": "the arriving gas", "is": "a molecule of CH₃", "stiff_vibrations_per_cm": [1402, 1403, 3114, 3293, 3294], "bonded_neighbours_Å": {"C145": "H148 1.08, H147 1.08, H146 1.08"}, "bader_charges_e": {"C145": -0.1}, "moments_muB": {"molecule": 1.0, "C145": 0.82}, "homo_lumo_gap_eV": {"r²SCAN+rVV10": 3.84, "HSE06-D3(BJ)": 4.4}}, {"state": "the path's start", "is": "a minimum", "energy_eV": -0.11, "lengths_Å": {"C145–H143": 2.6, "C6–H143": 1.09}}, {"state": "intermediate 1", "is": "a minimum", "energy_eV": -0.12, "lengths_Å": {"C145–H143": 2.55, "C6–H143": 1.1}, "stiff_vibrations_per_cm": [1399, 1400, 3010, 3027, 3109, 3285, 3288], "bonded_neighbours_Å": {"C6": "H143 1.10, C26 1.54, C22 1.54, C7 1.63", "H143": "C6 1.10", "C145": "H146 1.08, H148 1.08, H147 1.08"}, "bader_charges_e": {"C6": 0.0, "H143": -0.01, "C145": -0.1}, "moments_muB": {"cell": 1.0, "C145": 0.78}, "gap_eV": {"r²SCAN+rVV10": 2.48, "HSE06-D3(BJ)": 3.08}, "dipole_e_Å": 0.09}, {"state": "the saddle", "is": "a saddle", "energy_eV": 0.31, "lengths_Å": {"C145–H143": 1.39, "C6–H143": 1.32}, "angles_deg": {"C6–H143–C145": 174}, "imaginary_wavenumber_per_cm": 1498, "stiff_vibrations_per_cm": [1327, 1352, 1432, 1434, 3021, 3055, 3187, 3190], "bonded_neighbours_Å": {"C6": "H143 1.32, C22 1.53, C26 1.53, C7 1.61", "H143": "C6 1.32, C145 1.39", "C145": "H147 1.09, H146 1.09, H148 1.09, H143 1.39"}, "bader_charges_e": {"C6": -0.1, "H143": 0.15, "C145": -0.12}, "moments_muB": {"cell": 1.0, "C145": 0.4, "C6": 0.31}, "gap_eV": {"r²SCAN+rVV10": 1.96, "HSE06-D3(BJ)": 2.72}, "dipole_e_Å": 0.01}, {"state": "the path's end", "is": "a minimum", "energy_eV": -0.24, "lengths_Å": {"C145–H143": 1.09, "C6–H143": 2.51}, "bonded_neighbours_Å": {"C6": "C22 1.51, C26 1.51, C7 1.59", "H143": "C145 1.09", "C145": "H146 1.09, H147 1.09, H148 1.09, H143 1.09"}, "bader_charges_e": {"C6": -0.09, "H143": 0.02, "C145": -0.01}, "moments_muB": {"cell": 1.0, "C6": 0.62}, "gap_eV": {"r²SCAN+rVV10": 2.62, "HSE06-D3(BJ)": 3.35}, "dipole_e_Å": 0.01}, {"state": "the surface after the step", "is": "a minimum", "stiff_vibrations_per_cm": [3022], "bonded_neighbours_Å": {"C6": "C22 1.51, C26 1.51, C7 1.59"}, "bader_charges_e": {"C6": -0.09}, "moments_muB": {"cell": 1.0, "C6": 0.65}, "gap_eV": {"r²SCAN+rVV10": 2.67, "HSE06-D3(BJ)": 3.39}, "band_edges_from_the_vacuum_eV": {"r²SCAN+rVV10": {"highest_filled": -4.4, "lowest_empty": -1.73}, "HSE06-D3(BJ)": {"highest_filled": -4.83, "lowest_empty": -1.44}}, "dipole_e_Å": 0.03}, {"state": "the leaving gas", "is": "a molecule of CH₄", "lengths_Å": {"C145–H143": 1.09}, "bonded_neighbours_Å": {"H143": "C145 1.09", "C145": "H146 1.09, H148 1.09, H147 1.09, H143 1.09"}, "bader_charges_e": {"H143": -0.01, "C145": 0.02}, "homo_lumo_gap_eV": {"r²SCAN+rVV10": 9.74, "HSE06-D3(BJ)": 10.18}}]}, "structures": {"about": "Positions in Å of the reacting groups and the atoms that hold them, with the vacuum along +z. The slab is periodic in its plane, so two bonded atoms may be printed a cell apart. The minima and saddles are r²SCAN+rVV10's.", "the path's start": "C6 4.22 3.77 12.18; C7 5.84 3.77 12.18; C22 3.86 2.50 11.38; C26 3.86 5.05 11.38; H143 3.79 3.77 13.19; C145 3.89 4.34 15.72; H146 4.77 4.90 15.43; H147 2.92 4.81 15.69; H148 3.99 3.32 16.03", "the saddle": "C6 4.23 3.77 12.15; C7 5.84 3.77 12.18; C22 3.86 2.50 11.39; C26 3.86 5.05 11.39; H143 3.78 3.78 13.39; C145 3.45 3.80 14.73; H146 4.41 3.89 15.24; H147 2.81 4.66 14.86; H148 2.96 2.85 14.93", "the path's end": "C6 4.25 3.77 12.10; C7 5.83 3.77 12.18; C22 3.85 2.50 11.39; C26 3.85 5.04 11.39; H143 3.42 3.78 14.47; C145 3.11 3.80 15.52; H146 3.99 3.88 16.16; H147 2.45 4.65 15.69; H148 2.58 2.88 15.76"}, "run_times": ["relaxations with the learned potential PET-MAD and D3(BJ) (144 atoms): 45 s on 8 vCPUs (AMD EPYC).", "search for the step's paths with the learned potential PET-MAD and D3(BJ) (148 atoms): 994 s on 16 vCPUs (AMD EPYC).", "r²SCAN+rVV10 relaxation in our DFT code, with the learned potential PET-MAD choosing the steps, 2 runs (143 to 144 atoms): 28 to 290 s each on 16 vCPUs (AMD EPYC, Intel Xeon).", "r²SCAN+rVV10 single point in our DFT code, with a search for lower electronic states, 6 runs (143 to 148 atoms): 63 to 370 s each on 16 vCPUs (AMD EPYC, Intel Xeon).", "r²SCAN+rVV10 relaxation of a molecule in our DFT code, with the learned potential PET-MAD choosing the steps, 2 runs (4 to 5 atoms): 38 to 39 s each on 8 vCPUs (AMD EPYC, Intel Xeon).", "r²SCAN+rVV10 single point of a molecule in our DFT code, with a search for lower electronic states, 2 runs (4 to 5 atoms): 19 to 47 s each on 8 vCPUs (AMD EPYC, Intel Xeon).", "r²SCAN+rVV10 search for saddles and their ends in our DFT code, with the learned potential PET-MAD choosing the steps (148 atoms): 1,460 s on 16 vCPUs (AMD EPYC).", "rev-vdW-DF2 single point of a molecule in our DFT code, with a search for lower electronic states, 2 runs (4 to 5 atoms): 12 to 22 s each on 8 vCPUs (AMD EPYC, Intel Xeon).", "RPBE single point of a molecule in our DFT code, with a search for lower electronic states, 2 runs (4 to 5 atoms): 8 to 14 s each on 8 vCPUs (AMD EPYC, Intel Xeon).", "HSE06-D3(BJ) single point of a molecule in our DFT code, with a search for lower electronic states, 2 runs (4 to 5 atoms): 12 to 23 s each on 8 vCPUs (AMD EPYC, Intel Xeon).", "ωB97M-V single point of a molecule in our DFT code, with a search for lower electronic states, 2 runs (4 to 5 atoms): 27 to 76 s each on 8 vCPUs (AMD EPYC, Intel Xeon).", "rev-vdW-DF2 single point in our DFT code, with a search for lower electronic states (144 atoms): 40 s on 16 vCPUs (AMD EPYC).", "RPBE single point in our DFT code, with a search for lower electronic states (144 atoms): 26 s on 16 vCPUs (AMD EPYC).", "HSE06-D3(BJ) single point in our DFT code, with a search for lower electronic states (144 atoms): 16 s on one H100.", "ωB97M-V single point in our DFT code, with a search for lower electronic states (144 atoms): 32 s on one H200.", "rev-vdW-DF2 single points on 4 structures in our DFT code, with a search for lower electronic states (148 atoms): 543 s on 16 vCPUs (Intel Xeon).", "RPBE single points on 4 structures in our DFT code, with a search for lower electronic states (148 atoms): 214 s on 16 vCPUs (AMD EPYC).", "HSE06-D3(BJ) single points on 4 structures in our DFT code, with a search for lower electronic states (148 atoms): 68 s on one H100.", "ωB97M-V single points on 4 structures in our DFT code, with a search for lower electronic states (148 atoms): 154 s on one H100.", "r²SCAN+rVV10 force constants by finite differences in our DFT code, 5 runs (143 to 148 atoms): 212 to 1,366 s each on 16 vCPUs (AMD EPYC, Intel Xeon).", "r²SCAN+rVV10 force constants by finite differences in our DFT code, 2 runs (4 to 5 atoms): 78 to 104 s each on 8 vCPUs (AMD EPYC, Intel Xeon).", "single points of a molecule or a capped cluster in HSE06-D3(BJ), ωB97M-V, r²SCAN+rVV10, in a triple-zeta basis, in our DFT code, 7 runs (4 to 18 atoms): 2 to 10 s each on 8 vCPUs (AMD EPYC, AMD EPYC 9755).", "CCSD(T) of a molecule or a capped cluster in a triple-zeta basis, with MP2 in a quadruple-zeta one, in our DFT code, 7 runs (4 to 18 atoms): 3 to 237 s each on 8 vCPUs (AMD EPYC, AMD EPYC 9755)."]}